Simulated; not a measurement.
{"film": "amorphous In–Ga–Zn oxide (In:Ga:Zn = 4:2:3)", "defect": "an oxygen vacancy", "method": "Plane-wave PAW DFT in VASP 6.6.1, with the potentials In_d, Ga_d_GW, Zn, O and H, at 450 eV, in a periodic amorphous cell of about 72 metal atoms, made self-consistent at the one k-point (¼, ¼, ¼). Each run begins with a rough one in PBEsol, which in a charged cell gives a BRMIX warning, as it starts from neutral atoms. Every run is a single point at a structure that r²SCAN relaxed in our DFT code, in a cell that a learned potential had quenched. A defect's structure is a minimum from a search about one site. It needn't be the lowest there, nor its charge the stable one. The cell has one defect for about 100 O, and a uniform background cancels any charge. Its O are matched to the perfect film's by the least movement, which also names any vacant site, and a distance from the defect is from the nearest of that site and its H. The O K edge is the absorption of X-rays by one O's 1s electron, in the dipole approximation, as the mean of three polarisations. The cell is made self-consistent, without spin, with a whole 1s electron or half of one taken from that O and from the cell, in the meta-GGA r²SCAN or LAK. With that density held, the empty levels are found at four special k-points. A line's energy is its level, plus the cost in total energy of the whole hole in the same functional, plus one constant for each method, which puts crystalline ZnO's highest peak at 537.6 eV, the median of seven published spectra, which span 1.1 eV. Lines are Gaussians, 1 eV wide at half height, and there are no vibrations or excitations of a second electron. Everything is for 528 to 548 eV. The edge is where the cross-section first reaches 0.25 Mb, the mean energy is weighted by it, and a peak is a maximum that stands out by 3% of the highest. An initial-state shift is the depth of r²SCAN's 1s level with no hole, less the mean in the perfect cell. For that, the levels of the half of the atoms that lie furthest from the defect are aligned with the perfect cell's. The O is the hydroxyl's, or at a vacancy the one within 4 Å whose level the vacancy changes most, up or down. It's compared with the O at the same site of the perfect film. A film's spectrum would be the mean over all its O. The initial-state shifts aren't corrected for the charged defect's periodic images or background. In, Ga and Zn count as bonded to O within 2.65, 2.35 and 2.5 Å, and to H within 2.45, 2.2 and 2.25, and H to O within 1.3.", "film's_making": "The film is modelled by 6 cubic, periodic and stoichiometric cells of 168 atoms, with no surface and no hydrogen of their own. A learned potential cooled each from a melt, at 10 K/ps from 1,900 to 700 K, at no pressure. 2 more of this film's cells were dropped for beginning to crystallise. r²SCAN relaxed the cells to zero pressure, though a cube keeps a shear stress of about 1 GPa, and aged them: it put a vacancy (neutral, and +2) or a proton at each O, or a hydride beside each metal atom, relaxed, undid that and relaxed again, and kept any form that was over 0.04 eV lower with no O–O or metal–metal bond. A wider search can still find lower ones. A sputtered or ALD film isn't made so, and its structure may differ.", "known_errors": "At three sites in r²SCAN with a whole hole, a 3×3×3 mesh in place of the four k-points changed the cross-section by 1% on average, and moved the edge and peaks by at most 0.1 eV, though a faint peak can come or go. No larger cell was tried, and no second code has repeated a spectrum.", "lab_check": "Six measured peaks of crystalline β-Ga₂O₃, In₂O₃ and Mg(OH)₂ were compared with our nearest ones. On the scale that we had fixed beforehand, from the highest peaks of ZnO and MgO, r²SCAN's with a whole hole were 1.0 eV off on average, or 30% of the peaks' spacing, which misses our bar of 15%. That matched different peaks of MgO, so after seeing the spectra we set the scale here on ZnO alone. On it the miss is 0.5 eV (15%) with a whole hole in either functional, which is no fresh test. Half a hole does as well on the oxides, but gives no separate first peak in the hydroxide. The heights weren't checked, and we found no measured spectrum of a film like these or of a defect.", "series": "O K edges: oxygen vacancies in amorphous In–Ga–Zn oxide (In:Ga:Zn = 4:2:3)", "cell": {"name": "cell 5, site 96", "atoms_with_no_defect": "In32 Ga16 Zn24 O96", "side_Å": 12.91, "film's_density_g/cm³": 6.04}, "charge": "+2", "metals_about_the_vacant_site_in_the_perfect_film": "In2Ga", "atoms_within_4_Å_of_the_defect_or_described_below,_by_their_numbers_in_this_cell,_xyz_in_Å": "the vacant site: 0.00 0.00 0.00; In 16: -0.72 -2.18 0.45; In 19: -0.99 2.05 -0.55; O 96: 1.31 -1.75 0.91; Ga 39: 2.22 -0.15 0.89; O 162: 1.00 0.70 2.17; Zn 71: -0.95 0.33 2.43; O 76: -2.07 1.32 1.07; O 154: 2.43 -0.53 -1.21; O 106: 0.11 -2.42 -1.65; O 113: -2.36 0.72 -1.70; O 89: 0.62 2.20 -1.94; O 166: -0.84 -1.67 2.58; O 161: 0.67 3.11 0.57; O 97: -2.75 -1.73 0.34; O 99: 2.89 1.58 0.51; Zn 50: 2.07 -2.50 -1.03; In 17: 1.77 0.56 -2.91; O 121: -0.16 -0.03 -3.53; Ga 35: 2.15 2.74 -0.79; Ga 44: 1.23 2.55 2.36; In 6: -3.69 0.14 -0.15; Ga 45: -0.45 -1.81 -3.29", "O": "atom 154", "is": "the most changed O within 4 Å", "neighbours_(and_how_many_O_each_metal_has)": "Zn at 2.01 Å (5 O), In at 2.11 Å (5 O), In at 2.12 Å (5 O), Ga at 2.15 Å (5 O)", "from_the_defect_Å": 2.77, "in_the_perfect_film": "Zn at 1.93 Å (5 O), In at 2.06 Å (6 O), In at 2.07 Å (5 O)", "moved_from_there_Å": 0.25, "initial-state_shift_in_r²SCAN_eV": 0.43, "of_which_the_change_from_the_perfect_film_eV": 0.58, "absorption_in_the_perfect_film": {"cross-section_in_Mb_at_every_0.5_eV_from_528_eV": {"r²SCAN, whole hole": "0.00 0.00 0.00 0.00 0.01 0.03 0.09 0.21 0.45 0.74 0.90 0.77 0.57 0.57 0.66 0.78 0.91 0.82 0.66 0.66 0.72 0.73 0.64 0.55 0.55 0.53 0.49 0.49 0.47 0.46 0.45 0.43 0.39 0.37 0.35 0.32 0.28 0.29 0.32 0.32 0.33", "r²SCAN, half a hole": "0.00 0.00 0.00 0.01 0.02 0.06 0.13 0.26 0.43 0.71 0.93 0.79 0.65 0.66 0.74 0.89 0.97 0.84 0.75 0.83 0.93 0.88 0.76 0.72 0.69 0.64 0.61 0.59 0.58 0.60 0.60 0.54 0.48 0.43 0.38 0.34 0.34 0.37 0.36 0.37 0.36", "LAK, whole hole": "0.00 0.00 0.00 0.00 0.01 0.04 0.11 0.24 0.48 0.74 0.87 0.72 0.55 0.56 0.65 0.79 0.89 0.78 0.63 0.64 0.68 0.69 0.61 0.53 0.54 0.52 0.48 0.47 0.46 0.45 0.44 0.42 0.38 0.36 0.34 0.30 0.27 0.29 0.32 0.31 0.32"}, "peaks_in_eV_(and_Mb)": {"r²SCAN, whole hole": "533.0 (0.90), 536.1 (0.91), 538.3 (0.74)", "r²SCAN, half a hole": "533.0 (0.93), 535.9 (0.97), 538.1 (0.94)", "LAK, whole hole": "533.0 (0.87), 536.0 (0.89), 538.3 (0.69)"}, "edge_eV": {"r²SCAN, whole hole": 531.6, "r²SCAN, half a hole": 531.48, "LAK, whole hole": 531.54}, "mean_energy_eV": {"r²SCAN, whole hole": 538.48, "r²SCAN, half a hole": 538.66, "LAK, whole hole": 538.44}}, "absorption_with_the_defect": {"cross-section_in_Mb_at_every_0.5_eV_from_528_eV": {"r²SCAN, whole hole": "0.00 0.00 0.00 0.00 0.00 0.02 0.06 0.17 0.43 0.71 0.86 0.88 0.76 0.72 0.72 0.79 0.95 0.99 0.77 0.60 0.57 0.57 0.60 0.55 0.47 0.46 0.48 0.44 0.40 0.42 0.46 0.47 0.47 0.44 0.42 0.42 0.42 0.38 0.36 0.37 0.35", "r²SCAN, half a hole": "0.00 0.00 0.00 0.00 0.01 0.04 0.10 0.25 0.44 0.62 0.86 0.94 0.85 0.80 0.79 0.91 1.13 1.09 0.87 0.78 0.74 0.76 0.74 0.64 0.61 0.64 0.58 0.50 0.49 0.53 0.57 0.57 0.54 0.50 0.48 0.49 0.48 0.44 0.44 0.41 0.41", "LAK, whole hole": "0.00 0.00 0.00 0.00 0.00 0.02 0.07 0.21 0.48 0.73 0.84 0.85 0.74 0.70 0.70 0.77 0.92 0.93 0.72 0.57 0.54 0.54 0.58 0.53 0.45 0.44 0.46 0.42 0.39 0.41 0.45 0.47 0.46 0.43 0.42 0.41 0.40 0.37 0.36 0.36 0.34"}, "peaks_in_eV_(and_Mb)": {"r²SCAN, whole hole": "533.3 (0.90), 536.3 (1.01), 539.0 (0.60), 543.7 (0.47)", "r²SCAN, half a hole": "533.3 (0.95), 536.2 (1.16), 543.2 (0.58)", "LAK, whole hole": "533.3 (0.86), 536.3 (0.96), 539.0 (0.58), 543.4 (0.47)"}, "edge_eV": {"r²SCAN, whole hole": 531.68, "r²SCAN, half a hole": 531.51, "LAK, whole hole": 531.59}, "mean_energy_eV": {"r²SCAN, whole hole": 538.62, "r²SCAN, half a hole": 538.77, "LAK, whole hole": 538.58}}, "change_from_the_perfect_film_eV": {"edge": {"r²SCAN, whole hole": 0.09, "r²SCAN, half a hole": 0.04, "LAK, whole hole": 0.05}, "mean energy": {"r²SCAN, whole hole": 0.14, "r²SCAN, half a hole": 0.1, "LAK, whole hole": 0.13}}, "run_times": ["r²SCAN ground state, with core levels and field gradients, in VASP, 2 runs (167 to 168 atoms): 560 to 657 s each on 16 vCPUs (AMD EPYC, Intel Xeon).", "r²SCAN single point with a core hole, and its absorption at that density, in VASP, 2 runs (167 to 168 atoms): 1,959 to 3,012 s each on 16 vCPUs (Intel Xeon).", "r²SCAN single point with half a core hole, and its absorption at that density, in VASP, 2 runs (167 to 168 atoms): 2,287 to 2,857 s each on 16 vCPUs (AMD EPYC).", "LAK single point with a core hole, and its absorption at that density, in VASP, 2 runs (167 to 168 atoms): 2,589 to 3,110 s each on 16 vCPUs (AMD EPYC, Intel Xeon).", "LAK ground state, with core levels and field gradients, in VASP, 2 runs (167 to 168 atoms): 897 to 899 s each on 16 vCPUs (AMD EPYC, Intel Xeon)."]}